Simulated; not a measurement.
{"formula": "Bi(HSeO3)(SeO3)", "space_group": "Cc", "property": "point defect", "of": {"defect": "S on O's site", "site": ["O", "4a", 0.2435, 0.2313, 0.1299]}, "method": {"name": "HSE06 supercell at one k-point, with the atoms held where r²SCAN+rVV10 left them after a search in PBEsol, and corrected for its size", "program": "VASP 6.6.1, with our DFT code for the band gap and the permittivities, and pydefect 0.10.1 for the correction", "known_error": "This sort of defect wasn't checked systematically, but donors' levels deeper than 0.1 eV were 0.3 eV from measured ones on average, and anion vacancies' 0.5 eV; it binds localised holes less deeply than our study in r²SCAN, by up to 2 eV in the widest gaps."}, "notes": ["An electron that might trap itself beside it wasn't sought.", "The remaining notes are on the crystal's structure and ground state.", "Without spin–orbit coupling, a wide gap in r²SCAN+rVV10 of an oxide of Bi is typically within about 10% of the measured edge of absorption.", "With spin–orbit coupling a gap in r²SCAN+rVV10 is usually too narrow, so it needn't be nearer the real one than the gap without."], "caution": "Some of these results are doubtful; see the notes after them.", "structure": {"cell": {"a": 5.483, "b": 7.547, "c": 13.939, "beta": 89.24}, "sites": [["Bi", "4a", 0, 0.1936, 0], ["H", "4a", -0.0843, 0.1082, 0.7994], ["Se", "4a", 0.456, 0.0667, 0.1404], ["Se", "4a", 0.478, 0.3081, 0.822], ["O", "4a", 0.2599, 0.2468, 0.3576], ["O", "4a", 0.2215, 0.3257, 0.6235], ["O", "4a", 0.3267, 0.3543, 0.9256], ["O", "4a", 0.2435, 0.2313, 0.1299], ["O", "4a", 0.4093, -0.0261, 0.0276], ["O", "4a", 0.5592, 0.5278, 0.789]], "relaxed_in": "r²SCAN+rVV10", "starting_structure": "a calculated one from the Materials Project"}, "values": {"stable_charges": null, "transition_levels": null}, "ground_state": {"method": "r²SCAN+rVV10", "program": "our DFT code", "energy_above_hull_meV_per_atom": 27, "magnetic_order": "none"}, "notes_on_the_results": {"notes": ["Charges from +2 to −2 were calculated, in a supercell of 120 atoms whose images lie 11.0 Å apart. There, at one k-point, VASP relaxed 17 defect structures with PBEsol, and then, with r²SCAN+rVV10, the best at each charge that the defect held. A relaxation stops, often at its first step in the second functional, once it is predicted to gain under 4 meV more in the first or 8 meV in the second, and that gain is counted. One that runs out of steps may have up to 50 meV left. The size correction (after Kumagai and Oba) uses a static permittivity of 8.6 to 18.9 by axis. Of three sites it is on the one that is lowest at a charge of 0, by 0.29 and 0.40 eV in PBEsol. Its other charges were started only there, and on another site its levels may differ. Of the six sites that O has, only three were calculated.", "VASP then ran HSE06 on six of the defect's structures and on the perfect cell, with the atoms held. Those are the states that were stable in r²SCAN or might become so, and the hybrid hasn't tested any other charge. The valence-band top is the perfect cell's highest level, moved by r²SCAN's step from its k-point to the true top, and the gap of 4.9 eV is HSE06's by our DFT code. These values leave out spin–orbit coupling, which narrows the ground state's gap by 0.75 eV.", "Its levels in HSE06 aren't settled, since the study in r²SCAN traps a hole on it, and the hybrid binds it less than that study does, and by under 0.6 eV if at all, on a structure from that study.", "Counting from the valence-band top, the study from r²SCAN+rVV10's energies, in the same gap, has (+2/+1) unsettled at 0.53 eV; (+1/0) at 0.85 eV; (0/−2) at 3.29 eV. Not all of that study's levels are settled.", "These further numbers aren't settled. By HSE06's own states, at +2, +1, 0, −1 and −2, the metastable (+1/0) lies 0.50 eV above the valence-band top, (+2/0) lies 0.70 eV above the valence-band top and (0/−2) lies 1.44 eV below the conduction-band bottom.", "The remaining notes are on the crystal's structure and ground state.", "The crystal's relaxation moved far from the starting structure."]}, "run_times": {"this_property": ["Our DFT code, r²SCAN single point (20 atoms, 30 k-points): 12 s on 4 vCPUs (Intel Xeon).", "Our DFT code, r²SCAN single point (20 atoms, 144 k-points): 11 s on 16 vCPUs (Intel Xeon).", "Our DFT code, r²SCAN single point with band energies, 2 runs (20 atoms, 30 k-points): 17 s (bands at 45 k-points) and 68 s (bands at 79 k-points) on 16 vCPUs (Intel Xeon).", "Our DFT code, r²SCAN single point with band energies, 2 runs (20 atoms): 22 s (30 k-points, bands at 15 k-points) and 26 s (72 k-points, bands at 4 k-points) on 4 vCPUs (Intel Xeon).", "Our DFT code, HSE06 single point with band energies (20 atoms, 30 k-points, bands at 4 k-points): 14 min on 16 vCPUs (Intel Xeon).", "Our DFT code, r²SCAN DFPT Γ-point phonons, permittivity and Born charges with their ground state (20 atoms, 30 k-points, 144-point k-mesh for the field's response in a reduced basis): 16 min on 16 vCPUs (Intel Xeon).", "pydefect, finite-size charge corrections, 29 runs: 2 to 7 s each on 4 vCPUs (Intel Xeon), summing to 83 s.", "Its runs, timed or not, include those on the perfect crystal, and the semilocal search for the defect's structures."]}}